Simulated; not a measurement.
{"formula": "NiS2F2", "space_group": "P-1", "property": "phonon spectrum", "method": {"name": "harmonic phonons by finite displacements in r²SCAN+rVV10", "program": "Our DFT code for the forces and phonopy 4.13 for the interpolation, with our own scripts for the force constants and sums", "known_error": "In our tests of r²SCAN, 11 of 136 crystals with a measured structure had an imaginary mode, and in 7 crystals whose lowest mode was at 20i to 73i cm⁻¹, VASP's lay within 9 cm⁻¹ of it."}, "notes": ["The force constants are from frozen waves at 12 distinct wavevectors, on a superlattice that is at least 9 Å across.", "The electrons are smeared by 0.15 eV, which weakens any anomaly that comes from the Fermi surface.", "The zone's boundary is listed only where a wave doubles the cell.", "The k-points can move a metal's low modes far: in our tests a denser mesh raised one by half in one metal, and made a large imaginary one real in another.", "The spectrum is that of this magnetic state, and weak moments that the real metal lacks could hide an instability.", "The dispersion's lines are in the reciprocal axes of the conventional cell, and run from Γ up to the wave that doubles the primitive cell. A point with * is interpolated, which is least sure for the lowest branches, and can make a real mode imaginary. On a superlattice under 10 Å across, a low mode with * can be off by half or more, as one was in our test of HfVGe.", "A negative frequency is an imaginary one.", "Wavevectors q are in the reciprocal axes of the conventional cell.", "The remaining notes are on the crystal's structure and ground state.", "The crystal's structure is within 0.1 Å of space group C2/m.", "Without a U, r²SCAN+rVV10 can turn an insulating oxide or halide with moments into a metal.", "r²SCAN+rVV10 can give a metal moments that are too large, or that the real one lacks, and can choose the wrong order."], "caution": "Some of these results are doubtful; see the notes after them.", "structure": {"cell": {"a": 2.992, "b": 4.761, "c": 5.444, "alpha": 96.33, "beta": 90.07, "gamma": 108.02}, "sites": [["Ni", "1a", 0, 0, 0], ["S", "2i", 0.0874, 0.1768, 0.6139], ["F", "2i", 0.3702, 0.7368, 0.8994]], "relaxed_in": "r²SCAN+rVV10", "starting_structure": "a calculated one from the Alexandria database"}, "values": {"has_imaginary_modes": true, "most_imaginary_frequency_cm-1": -190, "most_imaginary_at": "q = (1/2, 0, 0)", "highest_frequency_cm-1": 682, "optical_frequencies_at_gamma_cm-1": [132, 161, 197, 214, 237, 252, 257, 266, 422, 427, 431, 676], "frequencies_at_zone_boundary_cm-1": {"q = (1/2, 0, 0)": [-190, 116, 144, 158, 195, 209, 213, 234, 276, 285, 301, 406, 409, 477, 633], "q = (1/2, 1/2, 1/2)": [-189, 144, 160, 167, 184, 201, 207, 217, 283, 299, 299, 402, 407, 478, 643], "q = (1/2, 0, 1/2)": [-189, 144, 162, 167, 185, 200, 207, 218, 283, 297, 298, 402, 407, 479, 644], "q = (1/2, 1/2, 0)": [-189, 113, 144, 158, 195, 209, 212, 234, 278, 285, 302, 406, 410, 477, 635], "q = (0, 1/2, 0)": [32, 52, 93, 138, 148, 182, 213, 237, 245, 256, 262, 422, 425, 454, 671], "q = (0, 0, 1/2)": [70, 75, 93, 99, 134, 195, 217, 220, 255, 256, 283, 422, 426, 435, 682], "q = (0, 1/2, 1/2)": [82, 88, 88, 96, 136, 191, 211, 216, 245, 265, 281, 415, 425, 458, 682]}, "dispersion_cm-1": {"(ζ, 0, 0)": {"ζ = 0": [0, 0, 0, 132, 161, 197, 214, 237, 252, 257, 266, 422, 427, 431, 676], "ζ = 1/8*": [-12, 40, 100, 150, 170, 200, 216, 245, 247, 268, 276, 414, 420, 450, 669], "ζ = 1/4*": [53, 78, 146, 165, 198, 203, 212, 234, 248, 272, 308, 404, 412, 470, 653], "ζ = 3/8*": [-105, 97, 118, 161, 195, 210, 219, 241, 260, 276, 312, 401, 412, 477, 639], "ζ = 1/2": [-190, 116, 144, 158, 195, 209, 213, 234, 276, 285, 301, 406, 409, 477, 633]}, "(0, ζ, 0)": {"ζ = 0": [0, 0, 0, 132, 161, 197, 214, 237, 252, 257, 266, 422, 427, 431, 676], "ζ = 1/8*": [12, 18, 36, 133, 159, 195, 214, 237, 253, 255, 265, 422, 424, 437, 675], "ζ = 1/4*": [22, 35, 66, 135, 154, 190, 214, 237, 251, 256, 263, 422, 424, 445, 673], "ζ = 3/8*": [30, 47, 87, 137, 150, 185, 213, 237, 247, 257, 262, 422, 425, 451, 672], "ζ = 1/2": [32, 52, 93, 138, 148, 182, 213, 237, 245, 256, 262, 422, 425, 454, 671]}, "(0, 0, ζ)": {"ζ = 0": [0, 0, 0, 132, 161, 197, 214, 237, 252, 257, 266, 422, 427, 431, 676], "ζ = 1/8*": [18, 19, 44, 128, 154, 199, 215, 234, 253, 257, 269, 422, 428, 431, 676], "ζ = 1/4*": [38, 39, 84, 118, 139, 201, 217, 226, 254, 256, 275, 422, 428, 433, 679], "ζ = 3/8*": [58, 60, 103, 107, 127, 198, 219, 219, 255, 256, 280, 422, 427, 434, 681], "ζ = 1/2": [70, 75, 93, 99, 134, 195, 217, 220, 255, 256, 283, 422, 426, 435, 682]}}, "density_of_states": {"bin_width_cm-1": 40, "percent_of_modes": [1, 5, 7, 10, 10, 17, 11, 8, 1, 1, 13, 6, 0, 0, 0, 1, 6, 0], "percent_imaginary": 2.1}, "mean_frequency_cm-1": null, "zero_point_energy_meV_per_atom": null, "vibrational_entropy_J_per_K_mol_atoms": null, "isochoric_heat_capacity_J_per_K_mol_atoms": null}, "ground_state": {"method": "r²SCAN+rVV10", "program": "our DFT code", "energy_above_hull_meV_per_atom": 193, "magnetic_order": "antiferromagnetic"}, "notes_on_the_results": {"notes": ["The imaginary modes weren't calculated again with more k-points, although too few can make one where the bands are steep.", "There are imaginary modes at 4 of the 12 wavevectors that were calculated. The lowest calculated mode is 190i cm⁻¹ at q = (1/2, 0, 0). It has 100% of its kinetic energy on S, and moves the atoms mostly along a. S moves furthest. So in r²SCAN the crystal would distort at 0 K, but that functional can invent such a mode in a magnetic metal. In our test it gave a stable ferromagnet (hcp Co) a mode of about 250i cm⁻¹ in two codes, where PBEsol has a real one at 266 cm⁻¹.", "The sums over the modes don't count as values, since they need every mode to be real. With every imaginary mode, which is 2.1% of all, taken as a real one of the same size, the sums over the zone give a mean frequency of 270 cm⁻¹, a zero-point energy of 50.3 meV per atom, and at 298 K an entropy of 24.7 and a heat capacity of 21.2 J/(K·mol of atoms). The lowest gap in the spectrum runs from 334 to 396 cm⁻¹.", "It's calculated as a metal, without LO–TO splitting, so if the real crystal has a gap, the top of each band of modes may be too low.", "The forces are those of its calculated antiferromagnetic order at 0 K.", "The remaining notes are on the crystal's structure and ground state.", "The crystal's relaxation began in space group C2/m with 5 atoms in the primitive cell, and didn't keep that symmetry."]}, "run_times": {"this_property": ["Our DFT code, r²SCAN+rVV10 single point, 114 runs (spin-polarised): from 25 s (10 atoms, 720 k-points) to 2.5 min (20 atoms, 360 k-points) on 16 vCPUs (AMD EPYC), summing to 2.4 h.", "phonopy, phonon spectrum and thermal properties from given force constants (5 atoms): 2 s on 4 vCPUs (Intel Xeon).", "phonopy, phonon density of states from given force constants (5 atoms): 2 s on 4 vCPUs (Intel Xeon).", "phonopy, phonon dispersion from given force constants (5 atoms): 2 s on 4 vCPUs (Intel Xeon).", "Together these used 39 vCPU-hours."]}}